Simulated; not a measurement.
{"formula": "RuSbS", "space_group": "P2_1/c", "property": "self-trapping of a carrier as a small polaron", "of": {"carrier": "hole"}, "method": {"name": "r²SCAN supercell at one k-point, searched from several distortions in PBEsol, with the carrier's self-interaction avoided by taking its energy from an orbital of the distorted, neutral cell and its forces from a run with a twentieth of it", "program": "VASP 6.6.1, with our DFT code for the permittivities", "known_error": "In 34 cases in oxides and halides, of which only three were free holes, it agreed with measurement on whether a carrier traps itself."}, "notes": ["A starting distortion around a single atom was calculated for Ru, Sb and S. Much of the valence-band top lies on Ru.", "The values leave out spin–orbit coupling."], "caution": "The crystal's structure or ground state is in some doubt; see the notes after the results.", "values": {"trapping_energy_eV": 0.0}, "structure": {"cell": {"a": 6.221, "b": 6.158, "c": 6.232, "beta": 111.59}, "sites": [["Ru", "4e", 0.204, 0.0124, 0.1974], ["Sb", "4e", 0.3506, 0.6287, 0.1291], ["S", "4e", 0.1471, 0.1321, 0.8204]], "relaxed_in": "r²SCAN", "starting_structure": "a calculated one from the Materials Project"}, "ground_state": {"method": "r²SCAN", "program": "our DFT code", "energy_above_hull_meV_per_atom": 0, "magnetic_order": "none"}, "repeats": [{"of": "the study of self-trapping", "report": ["Self-trapping wasn't repeated, since no localised state was found."]}], "notes_on_the_results": {"notes": ["The supercell has 72 atoms, and its images lie 11.7 Å apart. In that cell, at one mean-value k-point, away from Γ, VASP relaxed six starting distortions with PBEsol, in which none bound the hole, and then the likeliest of them with r²SCAN. In r²SCAN, at that k-point, the undistorted cell's highest filled orbital is 74% on Ru, 13% on Sb and 13% on S, counting only what lies within spheres about the atoms.", "No self-trapped hole was found. From the likeliest starting structure it spread too far to count as localised in both functionals, even when the forces that it exerts on the atoms were artificially increased. So the trapping energy is given as 0. A large polaron, wider than the cell, isn't ruled out.", "The remaining notes are on the crystal's structure and ground state.", "Without spin–orbit coupling, a narrow gap in r²SCAN of a compound of Sb, Te, Hg or Tl can be too wide as well as too narrow."]}, "run_times": {"this_property": ["Our DFT code, r²SCAN single point (12 atoms, 40 k-points): 8 s on 4 vCPUs (Intel Xeon).", "Our DFT code, r²SCAN DFPT Γ-point phonons, permittivity and Born charges with their ground state (12 atoms, 5×5×5 k-mesh, further k-points of its own for the field's response): 84 s on 16 vCPUs (AMD EPYC)."]}}